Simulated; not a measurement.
{"material": "P6₃/mmc Hf(0001) on I4/mmm WSi₂(101)", "family": "joints between two conductors", "design": {"substrate": "WSi2", "film": "Hf", "fit": 1}, "method": "One abrupt interface between two stoichiometric slabs in vacuum, at 0 K, with the film strained to the substrate. Indices are on the axes of each space group's standard setting. Each crystal was relaxed beforehand in r²SCAN+rVV10 in VASP. The learned potential PET-MAD ranked its faces and endings, and with D3 chose the arrangement, and but for magnetic metals and some other magnets set the film's thinning and inner displacements and each slab's far face, which DFT holds as they are. r²SCAN+rVV10 in our DFT code (PAW, 480 eV, dipole correction) relaxed up to 6 Å on each side of the interface, and the same atoms of each slab alone, for up to three pairs of endings. The values are those of the pair with the highest work of separation less the cost of its two cuts, which is the potential's less what the bare slabs gain in DFT.", "check_against_measurements": {"summary": "The works were compared with published values for 30 pairs. The 6 pairs of solid elements, whose values rest on estimated surface energies, were 0.27 J/m² off (root mean square), but the 24 of a metal on a carbide, nitride or boride, mostly measured as liquid drops and then raised by 28% (the median by which the solid metals' calculated surface energies exceed their liquids' measured surface tensions), were 1.3 J/m² too high on average, and their differences hardly beat predicting none (1.15 against 1.26 J/m²). The work functions of 41 faces, nearly all of elements, were 0.31 eV off, and 0.11 eV too low on average. Works between other compounds, and the distance, are unchecked. About a fifth of the library was added after this comparison: most of its magnets, ordered alloys and semimetals, every crystal of over 24 atoms, and those with Pr, Nd or a noble gas.", "properties": {"work of separation": {"bar": "missed, with an error in a change of 1.18 J/m², against a bar of 0.45 and 1.44 for predicting no change", "least_change_taken_as_resolved": "1.45 J/m²"}, "contact potential": {"bar": "missed, with an error in a change of 0.41 eV, against a bar of 0.30 and 0.82 for predicting no change", "least_change_taken_as_resolved": "0.45 eV"}}}, "warnings": ["Nothing tests how far the two crystals would react in time, or whether this interface could be grown. Other faces, endings or oxygen contents can give very different values."], "substrate": {"formula": "WSi2", "space_group": "I4/mmm", "lattice_lengths_A": [3.204, 3.204, 7.795], "face": "(101)", "cells_in_the_ending": 1, "outer_planes_before_relaxing": "Si, W at 1.0 Å, Si at 2.0 Å, Si at 3.0 Å", "on_the_relaxed_bare_face": "each element's outermost atom lies at a depth of 0.0 Å for Si and 1.0 Å for W", "bare_work_function_eV": 5.19}, "film": {"formula": "Hf", "space_group": "P6_3/mmc", "lattice_lengths_A": [3.183, 3.183, 5.022], "face": "(0001)", "cells_in_the_ending": 1, "outer_planes_before_relaxing": "Hf, Hf at 2.5 Å", "note": "The lattice lengths are the unstrained crystal's, and the bare levels the strained film's.", "bare_work_function_eV": 4.55}, "fit": "6 cells of Hf(0001) on 4 of WSi₂(101), with [11-20] along [010], in 54.0 Å² and 78 atoms; the film is strained by +1.9% and +0.7% in the plane and −0.4% along its normal", "values": {"work_of_separation_J_per_m2": 4.27, "shortest_distance_across_A": 2.59, "contact_potential_eV": -0.63}, "standard_errors": {}, "definitions": {"work_of_separation_J_per_m2": "The energy to part the interface into two relaxed slabs, with the film still strained.", "shortest_distance_across_A": "The shortest distance between an atom of the substrate and one of the film.", "contact_potential_eV": "The film's work function less the substrate's, on the bare faces that join."}, "search": ["the learned potential PET-MAD, with D3's dispersion, relaxed 32 placings, and has a work of separation of 4.62 J/m² for this one", "WSi₂ ends, before relaxing and in one cell of its face, in Si, W at 1.0 Å, Si at 2.0 Å, Si at 3.0 Å", "Hf ends, before relaxing and in one cell of its face, in Hf, Hf at 2.5 Å"], "other_endings": [], "bonding": "shortest distance across 2.59 Å (Hf–Si, the film's atom first); contacts within 1.17 times their covalent radii and 0.7 Å of both atoms' shortest: Hf–Si 25.9 per nm² at 2.59–3.25 Å, Hf–W 11.1 per nm² at 3.01–3.33 Å", "structure": {"cell_A": [[3.204, 0.0, 0.0], [0.0, 16.855, 0.0], [0.0, 0.0, 35.84]], "symbols": "Si W Si Si W Si Si W Si Si W Si Si W Si Si W Si Si W Si Si W Si Si W Si Si W Si Si W Si Si W Si Si W Si Si W Si Si W Si Si W Si Hf Hf Hf Hf Hf Hf Hf Hf Hf Hf Hf Hf Hf Hf Hf Hf Hf Hf Hf Hf Hf Hf Hf Hf Hf Hf Hf Hf Hf Hf", "substrate_atoms": 48, "positions_from_the_learned_potential_A": [[1.61, 11.48, 6.67], [1.6, 9.04, 7.62], [0.0, 10.83, 8.51], [1.6, 12.64, 9.51], [1.6, 10.22, 10.54], [0.0, 12.02, 11.5], [0.01, 9.62, 12.47], [1.61, 11.43, 13.46], [1.63, 9.0, 14.43], [0.03, 10.84, 15.42], [0.05, 8.4, 16.35], [1.7, 10.11, 17.2], [0.0, 15.69, 6.67], [0.0, 13.25, 7.62], [1.6, 15.04, 8.51], [0.0, 16.85, 9.51], [0.0, 14.43, 10.54], [1.6, 16.23, 11.5], [1.6, 13.83, 12.49], [3.2, 15.63, 13.46], [0.0, 13.22, 14.49], [1.59, 15.03, 15.44], [1.62, 12.6, 16.44], [0.06, 14.47, 17.36], [1.61, 3.05, 6.67], [1.6, 0.61, 7.62], [0.0, 2.4, 8.51], [1.6, 4.21, 9.51], [1.6, 1.79, 10.54], [0.0, 3.59, 11.5], [3.2, 1.2, 12.47], [1.59, 3.0, 13.47], [1.58, 0.57, 14.43], [3.17, 2.41, 15.43], [3.15, 16.83, 16.35], [1.5, 1.68, 17.2], [0.0, 7.27, 6.67], [0.0, 4.83, 7.62], [1.6, 6.61, 8.51], [0.0, 8.42, 9.51], [0.0, 6.01, 10.54], [1.6, 7.8, 11.5], [1.6, 5.41, 12.49], [0.01, 7.2, 13.46], [3.2, 4.79, 14.5], [1.61, 6.6, 15.45], [1.57, 4.17, 16.45], [3.14, 6.04, 17.37], [2.4, 2.19, 29.17], [0.8, 1.25, 26.77], [2.41, 2.21, 24.21], [1.05, 1.24, 21.7], [2.98, 2.3, 19.24], [0.79, 16.24, 29.17], [2.4, 15.3, 26.77], [0.8, 16.25, 24.21], [2.67, 15.35, 21.6], [1.28, 16.39, 19.02], [2.4, 13.43, 29.17], [0.8, 12.49, 26.77], [2.41, 13.44, 24.21], [0.66, 12.43, 21.79], [1.97, 13.4, 19.38], [0.79, 10.62, 29.17], [2.4, 9.68, 26.77], [0.8, 10.63, 24.21], [2.16, 9.67, 21.7], [0.22, 10.72, 19.24], [2.4, 7.81, 29.17], [0.8, 6.87, 26.77], [2.41, 7.82, 24.21], [0.51, 6.92, 21.6], [1.9, 7.96, 19.01], [0.79, 5.0, 29.17], [2.4, 4.06, 26.77], [0.8, 5.01, 24.21], [2.55, 4.0, 21.79], [1.24, 4.98, 19.39]], "relaxed_positions_A": [[1.61, 11.48, 6.67], [1.6, 9.04, 7.62], [0.0, 10.83, 8.51], [1.6, 12.64, 9.51], [1.6, 10.22, 10.54], [0.0, 12.02, 11.5], [0.01, 9.62, 12.48], [1.62, 11.43, 13.48], [1.63, 9.0, 14.44], [0.04, 10.83, 15.44], [0.05, 8.39, 16.36], [1.7, 10.08, 17.2], [0.0, 15.69, 6.67], [0.0, 13.25, 7.62], [1.6, 15.04, 8.51], [0.0, 16.85, 9.51], [0.0, 14.43, 10.54], [1.6, 16.23, 11.5], [1.6, 13.83, 12.49], [3.2, 15.63, 13.47], [0.01, 13.21, 14.5], [1.6, 15.01, 15.45], [1.63, 12.59, 16.48], [0.07, 14.47, 17.38], [1.61, 3.05, 6.67], [1.6, 0.61, 7.62], [0.0, 2.4, 8.51], [1.6, 4.21, 9.51], [1.6, 1.79, 10.54], [0.0, 3.59, 11.5], [3.2, 1.19, 12.48], [1.59, 3.0, 13.48], [1.58, 0.58, 14.44], [3.17, 2.4, 15.44], [3.15, 16.82, 16.36], [1.5, 1.66, 17.2], [0.0, 7.27, 6.67], [0.0, 4.83, 7.62], [1.6, 6.61, 8.51], [0.0, 8.42, 9.51], [0.0, 6.01, 10.54], [1.6, 7.8, 11.5], [1.6, 5.4, 12.49], [0.0, 7.2, 13.47], [3.2, 4.79, 14.5], [1.6, 6.58, 15.45], [1.58, 4.16, 16.48], [3.13, 6.04, 17.38], [2.39, 2.19, 29.15], [0.79, 1.25, 26.75], [2.4, 2.2, 24.2], [1.02, 1.24, 21.69], [2.98, 2.3, 19.23], [0.79, 16.24, 29.15], [2.4, 15.29, 26.75], [0.8, 16.25, 24.2], [2.63, 15.35, 21.65], [1.24, 16.37, 19.04], [2.39, 13.43, 29.15], [0.79, 12.48, 26.75], [2.4, 13.44, 24.2], [0.68, 12.39, 21.78], [2.09, 13.43, 19.44], [0.79, 10.62, 29.15], [2.4, 9.68, 26.75], [0.8, 10.63, 24.2], [2.18, 9.67, 21.69], [0.22, 10.72, 19.23], [2.39, 7.81, 29.15], [0.79, 6.87, 26.75], [2.4, 7.82, 24.2], [0.57, 6.92, 21.65], [1.96, 7.94, 19.04], [0.79, 5.0, 29.15], [2.4, 4.06, 26.75], [0.8, 5.01, 24.2], [2.52, 3.96, 21.79], [1.12, 5.0, 19.44]], "largest_force_eV_per_A": 0.077}, "run_times": ["structure search with the learned potential PET-MAD and D3 (78 atoms): 111 s on 16 vCPUs (Intel Xeon).", "r²SCAN+rVV10 relaxation of a slab in our DFT code, 3 runs (30 to 78 atoms): 67 to 281 s each on 16 vCPUs (Intel Xeon).", "r²SCAN+rVV10 single point of a slab in our DFT code, 3 runs (30 to 78 atoms): 32 to 132 s each on 16 vCPUs (Intel Xeon)."]}